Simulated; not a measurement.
{"formula": "Y2O2(CO3)", "space_group": "Ama2", "property": "orbital make-up of the electronic states", "method": {"name": "r²SCAN, with Löwdin's projections of the states", "program": "our DFT code", "known_error": "In our tests on 61 crystals, our DFT code and VASP agreed within 0.05 eV on a centre and 1 point on a share nine times in ten, but another choice of orbitals often changes a share by 10 to 60% of itself, and typically moves a centre by 0.1 eV, or by 0.3 for an early metal's d and 0.7 for a metal's p."}, "notes": ["Our DFT code projects the states on free atoms' orbitals, made orthogonal by Löwdin's method, and our own script averages over energy, so counts and shares are approximate.", "A shell's centre is the mean energy of the middle 80% of its filled states, over all its element's atoms, and its marks are the means around their 10% and 90% points. Its count includes its share of the bonds, so a formally empty shell has one too.", "What a shell has below the lowest energy that is counted, as in the 2s bands of N, O and F, is left out, so its count can be short.", "Energies are from the valence-band top, and states are counted down to −12 eV. A shell may have gaps between its marks, so its centre is a mean and needn't be a level. Weight in a distant band can pull a mark far out, and the centre too.", "The shares of the highest filled and the lowest empty state are means over any states that are degenerate with them. Those within 0.3 eV can differ, since a flatter band nearby can outweigh that state.", "The rest of the states lies in shells that aren't named, such as most elements' outer s, or in no orbital, as between the atoms. Most metals' empty p shells aren't projected on, so their neighbours' counts and shares take in part of that weight.", "The d shell of Y is wide enough to take in part of the neighbours' states, so its weight in the filled states can be too high.", "The remaining notes are on the crystal's structure and ground state.", "The gap in r²SCAN is typically 20 to 30% too narrow, by our tests."], "caution": "The crystal's structure or ground state is in some doubt; see the notes after the results.", "structure": {"cell": {"a": 15.093, "b": 6.591, "c": 3.899}, "sites": [["Y", "8c", 0.0933, 0.1672, 0], ["C", "4b", 0.25, 0.0359, 0.3851], ["O", "4b", 0.25, 0.1265, 0.0981], ["O", "8c", 0.0575, 0.3315, 0.5021], ["O", "8c", 0.1744, 0.4929, 0.0208]], "relaxed_in": "r²SCAN", "starting_structure": "a calculated one from the Open Quantum Materials Database"}, "values": {"filled_shells": {"Y 4d": {"electrons_per_atom": 1.2, "centre_eV": -2.31, "lower_mark_eV": -5.9, "upper_mark_eV": -0.8}, "C 2p": {"electrons_per_atom": 1.4, "centre_eV": -6.31, "lower_mark_eV": -6.9, "upper_mark_eV": -5.1}, "O 2p": {"electrons_per_atom": 4.8, "centre_eV": -2.38, "lower_mark_eV": -6.8, "upper_mark_eV": -0.5}}, "shares_within_0.3_eV_of_the_valence_band_top_percent": {"O 2p": 95, "Y 4d": 3, "the rest": 2}, "shares_within_0.3_eV_of_the_conduction_band_bottom_percent": {"Y 4d": 82, "O 2p": 13, "C 2p": 1, "the rest": 3}, "shares_of_the_highest_filled_state_percent": {"O 2p": 97, "Y 4d": 2, "the rest": 1}, "shares_of_the_lowest_empty_state_percent": {"Y 4d": 84, "O 2p": 11, "C 2p": 1, "the rest": 4}}, "ground_state": {"method": "r²SCAN", "program": "our DFT code", "energy_above_hull_meV_per_atom": 34, "magnetic_order": "none"}, "notes_on_the_results": {"notes": ["The remaining notes are on the crystal's structure and ground state.", "The crystal lies 34 meV per atom above another structure of this formula, one built by analogy with a form of La₂CO₅, in space group C2/c."]}, "run_times": {"this_property": ["Our DFT code, r²SCAN single point with density of states (16 atoms, 192 k-points, 1,156-point k-mesh for the density of states): 39 s on 16 vCPUs (AMD EPYC)."]}}